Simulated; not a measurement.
{"property": "core-level binding energies and their shifts (XPS)", "surface": "α-cristobalite SiO₂(101) with 2.4 OSiMe₃ and 2.4 OH per nm²", "species": "O2 (oxygen), after a reaction on the surface. It has become CH3O2 (with CH3 from the slab, bonded to the surface's Si). Within the slab 1 Si–C bond opened.", "structure_from": "r²SCAN+rVV10 in our DFT code relaxed it, after a search with a learned potential. That search was for the whole adsorbate and met this product on the way, so other products may lie lower, and the barrier to it wasn't calculated. In that functional it lies at -1.96 eV from the clean slab and the free adsorbate.", "series": ["Core levels of the products of the adsorption of light diatomic gases on α-cristobalite SiO₂(101) with 2.4 OSiMe₃ and 2.4 OH per nm², changing the molecule", "Core levels of the products of the adsorption of oxidants on α-cristobalite SiO₂(101) with 2.4 OSiMe₃ and 2.4 OH per nm², changing the oxidant", "Core levels of the products of the adsorption of O2 on the metals, nitrides and oxides that meet in selective deposition, changing the surface", "Core levels of the products of the adsorption of O2 on α-cristobalite SiO₂(101), changing how the surface is ended"], "slab": "The slab was cut from the bulk crystal, with two sheets of tetrahedra. Its lowest layers are held at the bulk's places, and their cut bonds are capped with H. Its top was annealed with the learned potential PET-MAD-S 1.6, and r²SCAN+rVV10 then chose among several forms. SiMe₃ took the place of H in half of the silanols. Here its cell has 66 O, 36 Si, 48 H and 12 C in all, on 1.63 nm², which makes 0.61 of the added species per nm². The groups are crowded, and this is one of several ways to place them.", "definition": "A binding energy is the energy that takes one electron out of that atom's core shell, with the other electrons relaxed and the nuclei held, as in the main line of an X-ray photoelectron spectrum (XPS). It counts from the clean face's vacuum level, with the substrate's own lines held where they are on the clean face, as spectra are aligned in practice. A measured spectrum counts from the sample's Fermi level, and so lies several eV lower, so it's the distances between the lines here, the substrate's included, that compare with one. A shift is this line less the other, so that a positive one is a higher binding energy. Its initial-state part is the change in the depth of the shell's Kohn–Sham level without a hole, and its final-state part is the rest, which is negative where the hole is better screened. Satellites, multiplets and vibrations are left out.", "method": "Plane-wave PAW DFT in VASP 6.6.1, in r²SCAN, HSE06 and PBEsol, all on that one structure, with a cutoff of 450 eV, real-space projectors, Gaussian smearing of 0.05 eV, the Γ point, and the Coulomb kernel cut off across the vacuum. The PAW files are O, Si_GW, H and C. Each energy is the difference of two self-consistent total energies, with and without the hole (ΔSCF). The hole is spherical and has no spin, and the rest of the core is frozen. The runs have no spin. The electron leaves the slab. Our own classical correction turns the thin slab, with a hole in every cell, into a thick solid with one hole. It treats the hole as a charge in a layered dielectric (after Komsa and Pasquarello, Phys. Rev. Lett. 110, 095505, 2013), whose permittivity is the slab's own answer to a field in r²SCAN. With a hole the bands' fillings are held, with few or no empty bands, so VASP's warnings of too few bands and of their order are expected. The energy is minimised until a step gains under 3 meV, or for at most 16 steps (twice, if those still gain over 30), in PBEsol from the ground state's orbitals, and then in each other functional from the last one's. That aims at the state which grows out of the ground state, though where the hole pulls an empty level down, electrons can drift into it. Charges are Bader's, from critic2, and count the hole's own. They're only a rough guide to a shift, since a hole makes its atom's basin swell, and the border between two atoms of one element moves easily. So a species' gain of Bader electrons overstates what the hole draws from the slab, most of all where its atom is bonded to the surface. A bond here is a distance within about 0.4 Å of the sum of two covalent radii.", "scale": "The calculation gives only differences, so each functional is made to match one measured line of each element, which no shift depends on: O 1s at 539.9 eV in H2O gas (as given by Ozaki et al., 2016); Si 2p3/2 at 107.1 eV in SiH4 gas (our estimate from the 107.3 eV that Ozaki et al., 2016 give for Si 2p, which we take for the doublet's centre); C 1s at 290.84 eV in CH4 gas (as given by Wang and Chong, 2025).", "known_errors": "Our lab check was on OH, water and small molecules on oxides, half of them on TiO₂. r²SCAN missed 14 measured shifts between two lines of one element in one sample by 0.30 eV on average, or 11% of their mean size (HSE06 by 0.31 eV and PBEsol by 0.29 eV), and by 1.1 at most, and had the right sign in 14 of the 14 of 0.2 eV or more. It missed 4 distances between lines of unlike elements by 0.34 eV on average, or 0.16% (HSE06 by 0.26 eV and PBEsol by 0.53 eV), and by 0.5 at most. That met our own marks. It had no case like this one, with such a species on this sort of substrate, so these values' errors may be larger. On the molecules by which we chose the PAW files, r²SCAN's shifts differed on average from those of all-electron PySCF, whose whole core relaxes, by 0.03 eV for O (2%; 8 molecules; 0.05 eV in the final-state part alone), 0.18 eV for Si (7%; 6 molecules; 0.11 eV in the final-state part alone) and 0.05 eV for C (1%; 10 molecules; 0.03 eV in the final-state part alone). In tests on a few insulators and semiconductors, a line moved by 0.03 eV on average and 0.16 at most with the holes twice as far apart, at the same coverage (21 holes, in PBEsol); by 0.03 eV on average and 0.10 at most with a thicker slab (9 holes, in PBEsol); by 0.01 eV on average and 0.08 at most with a finer k-mesh (15 holes, in PBEsol); by 0.03 eV on average and 0.13 at most with a cutoff of 600 eV and exact projectors (9 holes, in r²SCAN). Between our thin slabs of one compound, the distance of the substrate's own lines from each other varies by up to about 0.4 eV (0.7 in SrTiO₃). No shift of a surface species from a free molecule was checked against measurements, and such a one also has the error of the face's vacuum level. The lines are for this coverage, and include the field of the species in the other cells. In three PBEsol tests outside metals, a quarter of the coverage moved a line by 0.14 to 0.37 eV, or 14 to 27% of the species' change to the vacuum level. A line also depends on its structure: bonds 0.02 Å shorter moved one molecule's Hf 4f by 0.22 eV.", "substrate": {"about": "Its own lines are of a hole on one atom near the clean slab's middle, which is only 7 Å under its outermost atoms, moved by their initial-state shifts to the mean of that element's atoms there.", "binding_energy_eV": {"Si 2p3/2": {"r²SCAN": 107.84, "HSE06": 107.87, "PBEsol": 107.58}, "O 1s": {"r²SCAN": 537.27, "HSE06": 537.23, "PBEsol": 537.22}}, "electronic_permittivity_in_the_slab's_middle_in_r²SCAN": 2.2, "change_of_the_vacuum_level_from_the_clean_face's_in_r²SCAN_eV": -0.1}, "lines": [{"line": "O 1s", "atom": "O1", "which_is": "O in O2, bonded to O, and to C of the surface", "atoms_like_it_with_itself": 1, "bond_lengths_ang": {"O": [1.47], "surface C": [1.42]}, "hydrogen_bonds": ["accepted from O, 1.72 Å from the H"], "height_over_the_clean_face's_outermost_heavy_atom_ang": -2.0, "doubt": "Its energy was slow to settle, probably as electrons drifted into a level that the hole pulls down. So every functional's value may include some or all of that transfer, and a measured line may be split, or lie higher. ", "binding_energy_eV": {"r²SCAN": 539.0, "HSE06": 539.08, "PBEsol": 539.05}, "shifts": [{"from": "the substrate's own line", "eV": {"r²SCAN": 1.73, "HSE06": 1.85, "PBEsol": 1.83}, "initial-state_part_in_r²SCAN_eV": 2.17, "final-state_part_in_r²SCAN_eV": -0.44}, {"from": "free H2O's O bonded to 2 H", "eV": {"r²SCAN": -0.9, "HSE06": -0.82, "PBEsol": -0.85}, "initial-state_part_in_r²SCAN_eV": 2.11, "final-state_part_in_r²SCAN_eV": -3.01}], "in_r²SCAN": {"bader_charge_without_and_with_the_hole_e": [-0.62, -0.36], "species'_gain_of_bader_electrons_with_the_hole": 0.47, "correction_for_the_hole's_images_already_included_eV": 2.18}}, {"line": "O 1s", "atom": "O2", "which_is": "O in O2, bonded to O, and to Si of the surface", "atoms_like_it_with_itself": 1, "bond_lengths_ang": {"O": [1.47], "surface Si": [1.68]}, "height_over_the_clean_face's_outermost_heavy_atom_ang": -1.0, "doubt": "Its energy was slow to settle, probably as electrons drifted into a level that the hole pulls down. So every functional's value may include some or all of that transfer, and a measured line may be split, or lie higher. ", "binding_energy_eV": {"r²SCAN": 537.95, "HSE06": 538.03, "PBEsol": 537.97}, "shifts": [{"from": "the substrate's own line", "eV": {"r²SCAN": 0.69, "HSE06": 0.81, "PBEsol": 0.74}, "initial-state_part_in_r²SCAN_eV": 1.14, "final-state_part_in_r²SCAN_eV": -0.45}, {"from": "free H2O's O bonded to 2 H", "eV": {"r²SCAN": -1.95, "HSE06": -1.87, "PBEsol": -1.93}, "initial-state_part_in_r²SCAN_eV": 1.08, "final-state_part_in_r²SCAN_eV": -3.03}], "in_r²SCAN": {"bader_charge_without_and_with_the_hole_e": [-0.82, -0.45], "species'_gain_of_bader_electrons_with_the_hole": 0.39, "correction_for_the_hole's_images_already_included_eV": 2.18}}, {"line": "Si 2p3/2", "atom": "Si3", "which_is": "surface Si bonded to O and 2 C, and to O of the species", "atoms_like_it_with_itself": 1, "bond_lengths_ang": {"O": [1.63], "C": [1.85, 1.85], "species O": [1.68]}, "height_over_the_clean_face's_outermost_heavy_atom_ang": -1.2, "binding_energy_eV": {"r²SCAN": 106.64, "HSE06": 106.68, "PBEsol": 106.52}, "shifts": [{"from": "the substrate's own line", "eV": {"r²SCAN": -1.2, "HSE06": -1.18, "PBEsol": -1.06}, "initial-state_part_in_r²SCAN_eV": -1.04, "final-state_part_in_r²SCAN_eV": -0.16}], "in_r²SCAN": {"bader_charge_without_and_with_the_hole_e": [3.0, 2.52], "correction_for_the_hole's_images_already_included_eV": 2.19}}, {"line": "C 1s", "atom": "C4", "which_is": "surface C bonded to 3 H, and to O of the species", "atoms_like_it_with_itself": 1, "bond_lengths_ang": {"H": [1.09, 1.09, 1.09], "species O": [1.42]}, "height_over_the_clean_face's_outermost_heavy_atom_ang": -1.3, "binding_energy_eV": {"r²SCAN": 291.47, "HSE06": 291.5, "PBEsol": 291.37}, "in_r²SCAN": {"bader_charge_without_and_with_the_hole_e": [0.5, -0.56], "correction_for_the_hole's_images_already_included_eV": 2.19}}], "agreement_of_the_functionals": {"shifts_whose_sign_they_agree_on": 5, "shifts_whose_sign_they_disagree_on": 0, "their_mean_span": "0.11 eV, or 8% of the shifts' mean size"}, "clean_face's_top_atoms'_binding_energies_in_r²SCAN_eV": ["C bonded to 3 H and Si, 0.0 Å deep: 289.00", "Si bonded to O and 3 C, 1.4 Å deep: 105.70", "O bonded to H and Si, 3.3 Å deep: 537.76", "Si bonded to 4 O, 4.9 Å deep: 107.86", "O bonded to 2 Si, 2.7 Å deep: 536.72", "C bonded to 3 H and Si, 0.8 Å deep: 288.84", "C bonded to 3 H and Si, 1.9 Å deep: 288.60", "Si bonded to 4 O, 4.3 Å deep: 107.73"], "structure": {"about": "In Å, with z along the outward normal. The atoms with lines are numbered, and the rest of the species and the slab's nearest atoms follow.", "cell_ang": [[12.857, 0.0, 0.0], [-2.052, 12.692, 0.0], [0.0, 0.0, 23.0]], "atoms": ["O1 0.00 0.00 0.00", "O2 0.93 0.48 1.04", "Si3 1.01 2.14 0.76", "C4 -1.02 -0.73 0.67", "H -0.58 -1.53 1.27", "H -1.62 -0.07 1.29", "H -1.62 -1.15 -0.14", "O 1.59 2.37 -0.74", "H 1.12 -0.95 -0.90", "C 2.23 2.71 2.03", "C -0.67 2.89 0.97", "H 2.53 3.74 1.83", "H -0.79 3.26 1.99", "H -1.44 2.15 0.77", "H 1.80 2.67 3.03", "H 3.13 2.10 2.02", "H -0.83 3.72 0.28", "O 1.78 -1.55 -1.30", "H 3.41 -0.41 1.56", "H -3.04 -2.47 1.71", "O -1.34 -0.30 -2.73", "Si 1.83 2.78 -2.27", "O -2.33 1.70 -1.39", "H 0.12 -3.74 1.09", "H 4.19 2.10 -0.26", "H 0.39 5.42 1.43", "H -0.97 -4.19 -0.23"]}, "run_times": ["the ground state of a slab in VASP, in PBEsol and then r²SCAN and then HSE06, with its answer to a field (162 atoms): 1,818 s on 16 vCPUs (AMD EPYC).", "a core hole of a slab in VASP, in PBEsol and then r²SCAN and then HSE06, 4 runs (162 atoms): 838 to 1,248 s each on 16 vCPUs (AMD EPYC, Intel Xeon)."]}